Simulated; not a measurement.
{"formula": "Ag2ZnSiS4", "space_group": "Pc", "property": "doping limits", "method": {"name": "r²SCAN supercells of the charged native defects, at one k-point, corrected for their size, and set against HSE06's band edges", "program": "VASP 6.6.1, with our DFT code for the band edges and the permittivity, and pydefect 0.10.1 for the correction", "known_error": "Where two crystals' limits differed by 0.75 eV or more, the one with the lower value had reached the higher measured carrier density in 26 of 26 p-type pairs, mostly against three oxides, and 36 of 47 n-type ones, and in wide gaps the limits can be too hopeful by 0.7 eV or more."}, "notes": ["The limits are from vacancies of Ag, Zn, Si and S; the vacancy of a whole SiS₄ ion; interstitial Ag, Zn, Si and S; the antisites S on Ag, S on Zn, S on Si, Ag on S, Zn on S, Zn on Ag, Si on Ag, Si on Zn, Ag on Zn, Zn on Si and Si on S. Of the sites of S, only three were calculated. Net charges are in brackets, with any spin. With its electrons paired, each is taken at its usual charges, or, if it has none, at growing charges of both signs, up to one that is too great for it, and beyond 4 only as far as its ions' full charges lead. Unpaired electrons are tried where one of those states has a level for them. A listed state needn't be the defect's stable one anywhere in the gap, and at a high charge may include carriers that the host traps beside it. No molecular ion was calculated as an interstitial. The supercell has 64 atoms, and its images lie 12.1 Å apart. There, at one mean-value k-point, away from Γ, VASP relaxed 108 defect structures with PBEsol, and then, with r²SCAN, each defect's best at each charge that it held. A relaxation stops, often at its first step in the second functional, once it is predicted to gain under 4 meV more in the first or 8 meV in the second, and that gain is counted. One that runs out of steps may have up to 50 meV left. The size correction (after Kumagai and Oba) uses a static permittivity of 8.5 to 8.7 by axis.", "A limit is the Fermi level at which the first of these native defects costs nothing, and says nothing of whether a dopant dissolves or is shallow.", "The remaining notes are on the crystal's structure and ground state.", "r²SCAN puts Cu's and Ag's filled d levels too high, so such a compound's gap is typically 0.6 to 1.1 eV too narrow, and can close."], "values": {"host_band_gap_eV": 2.95, "p_type_limit_above_valence_band_eV": 0.26, "n_type_limit_below_conduction_band_eV": 1.17, "growth_for_these_limits": "the best for each doping"}, "structure": {"cell": {"a": 6.427, "b": 6.553, "c": 10.163, "beta": 128.8}, "sites": [["Ag", "2a", 0, 0.1536, 0], ["Ag", "2a", 0.234, 0.3205, 0.7475], ["Zn", "2a", 0.7418, 0.3142, 0.242], ["Si", "2a", 0.4979, 0.184, 0.4951], ["S", "2a", 0.1529, 0.1994, 0.4816], ["S", "2a", 0.4096, 0.3156, 0.2733], ["S", "2a", 0.6124, 0.1265, 0.0075], ["S", "2a", 0.8166, 0.3406, 0.7188]], "relaxed_in": "r²SCAN", "starting_structure": "a calculated one from the Materials Project"}, "ground_state": {"method": "r²SCAN", "program": "our DFT code", "energy_above_hull_meV_per_atom": 0, "magnetic_order": "none"}, "notes_on_the_results": {"notes": ["Aligned by the mean electrostatic potential, HSE06's valence-band top lies 0.52 eV below r²SCAN's, and its conduction-band bottom 0.20 eV above r²SCAN's, whose gap is 2.24 eV with the supercell's settings. The chemical potentials are bounded by the crystal's competing phases, calculated in our DFT code with r²SCAN at 0 K. Any lower form of its own formula is ignored.", "p-type limit: 0.26 eV, counted from the valence-band top into the gap. With the Fermi level there, Zn on Ag (+) costs nothing. This is in the growth that favours p-type doping most, with chemical potentials, counted from the elements at 0 K, of −0.28 eV for Ag, −2.09 eV for Zn, −2.28 eV for Si and 0.00 eV for S, in equilibrium with elemental S, solid SiS₂ from the Materials Project and solid Ag₁₀Si₃S₁₁ from the Materials Project.", "In that growth, with the Fermi level at the valence-band top, the formation energies, in the order in which the donors would pin it, are −0.26 eV for Zn on Ag (+), −0.29 eV for Si on Zn (2+), 0.04 eV for interstitial Ag (+), 1.06 eV for Si on Ag (3+), 0.75 eV for interstitial Zn (2+), 0.79 eV for the S vacancy (2+), 0.94 eV for S on Zn (2+), 1.53 eV for Ag on S (3+), 2.46 eV for interstitial Si (4+), 2.69 eV for the SiS₄ vacancy (4+), 2.79 eV for Zn on S (4+), 1.47 eV for S on Si (2+), 2.62 eV for interstitial Si (3+, spin 1/2), 1.01 eV for S on Zn (+, spin 1/2), 2.02 eV for Si on Ag (2+, spin 1/2), 3.11 eV for Zn on S (3+, spin 1/2), 2.13 eV for Ag on S (2+, spin 1/2), 1.21 eV for S on Ag (+), 2.83 eV for Zn on S (2+), 1.49 eV for Si on Zn (+, spin 1/2), 1.71 eV for S on Si (+, spin 1/2), 1.77 eV for Ag on S (+), 2.07 eV for the S vacancy (+, spin 1/2), 2.68 eV for interstitial Zn (+, spin 1/2) and 4.13 eV for Zn on S (+, spin 1/2). Where a defect costs more at a greater charge, by these energies it never takes that charge with the Fermi level in the gap. Zn on Ag (+) has 4 S at 2.36 to 2.39 Å, where Ag had 4 S at 2.51 to 2.58 Å.", "n-type limit: 1.17 eV, counted from the conduction-band bottom into the gap. With the Fermi level there, the Ag vacancy (−) and Ag on Zn (−) cost nothing. This is in the growth that favours n-type doping most, with chemical potentials, counted from the elements at 0 K, of 0.00 eV for Ag, −1.35 eV for Zn, −1.11 eV for Si and −0.61 eV for S, in equilibrium with elemental Ag and solid ZnS from the Materials Project.", "In that growth, with the Fermi level at the conduction-band bottom, the formation energies, in the order in which the acceptors would pin it, are −1.17 eV for the Ag vacancy (−), −1.17 eV for Ag on Zn (−), −1.92 eV for the Zn vacancy (2−), −1.10 eV for Zn on Si (2−), 1.01 eV for the Si vacancy (4−), 1.10 eV for the Si vacancy (3−, spin 1/2), 0.82 eV for interstitial S (2−), 0.44 eV for the Zn vacancy (−, spin 1/2), 0.50 eV for Zn on Si (−, spin 1/2), 1.04 eV for the S vacancy (2−), 3.18 eV for Ag on S (3−), 4.54 eV for Zn on S (4−), 2.30 eV for Si on S (2−), 1.30 eV for the S vacancy (−, spin 1/2), 3.96 eV for Zn on S (3−, spin 1/2), 3.00 eV for Ag on S (2−, spin 1/2), 3.59 eV for Zn on S (2−), 1.84 eV for interstitial S (−, spin 1/2), 2.20 eV for Ag on S (−), 2.90 eV for Si on S (−, spin 1/2) and 3.77 eV for Zn on S (−, spin 1/2). Where a defect costs more at a greater charge, by these energies it never takes that charge with the Fermi level in the gap. Around the Ag vacancy (−), its 4 nearest S (at first 2.55 to 2.61 Å away) move about 0.1 Å inwards.", "HSE06 often falls short in a gap this wide. DD-RSH-CAM, a hybrid whose exact exchange follows the crystal's screening in r²SCAN, puts the band edges 3.5 eV apart, by our DFT code and without spin–orbit coupling. With its edges in place of HSE06's, the same defects would give a p-type limit of 0.65 eV and an n-type limit of 1.37 eV. In our tests on four oxides and nitrides, published n-type limits lay within about 0.2 eV of DD-RSH-CAM's, and three p-type ones between the two hybrids'.", "S on Ag (3+), S on Ag (2+), S on Zn (4+) and S on Zn (3+) are left out, since each doesn't hold that charge here, and takes electrons from the valence band or from distant atoms. Whether a defect holds a charge was tested only in PBEsol or r²SCAN, so a state that is left out might be held with the Fermi level between r²SCAN's band edge and HSE06's. The p-type limit lies beyond r²SCAN's own band edge, so such a state could pin the Fermi level sooner. A hole or an electron in a wide orbital that is made of a band's own states is taken to move with that band's edge from r²SCAN to HSE06. The formation energies above include that change, which is 0.52 eV for the Zn vacancy (−, spin 1/2) and 0.20 eV for Ag on S (2−, spin 1/2)."]}, "run_times": {"this_property": ["Our DFT code, r²SCAN single point (16 atoms, 36 k-points): 14 s on 4 vCPUs (AMD EPYC).", "Our DFT code, HSE06 single point with band energies (16 atoms, 36 k-points, bands at 1 k-point): 2.1 min on 16 vCPUs (AMD EPYC).", "Our DFT code, r²SCAN single point with band energies (16 atoms, 60 k-points, bands at 4 k-points): 22 s on 4 vCPUs (AMD EPYC).", "Our DFT code, r²SCAN DFPT Γ-point phonons, permittivity and Born charges with their ground state (16 atoms, 48 k-points, further k-points of its own for the field's response): 1.8 min on 16 vCPUs (AMD EPYC).", "pydefect, finite-size charge corrections, 154 runs: 1 to 3 s each on 4 vCPUs, summing to 5.6 min.", "Our DFT code, r²SCAN DFPT permittivity and Born charges with their ground state (16 atoms, 48 k-points, further k-points of its own for the field's response): 57 s on 16 vCPUs (AMD EPYC).", "Our DFT code, RPA@r²SCAN dielectric matrix at one q-point with its ground state (16 atoms, 2 k-points, 1,391 empty bands, 150 eV screening cutoff): 29 s on 16 vCPUs (AMD EPYC).", "Our DFT code, DD-RSH-CAM single point (16 atoms, 36 k-points): 2.4 min on 16 vCPUs (AMD EPYC).", "Our DFT code, DD-RSH-CAM's screened stand-in single point with band energies (16 atoms, 36 k-points, bands at 1 k-point): 2.5 min on 16 vCPUs (AMD EPYC).", "Its runs, timed or not, include those on the perfect crystal, and any on an element, but not those behind its hull of competing phases."]}}